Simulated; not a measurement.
{"formula": "NiFeF4", "space_group": "Pnc2", "property": "band gap", "method": {"name": "HSE06, without phonons or spin–orbit coupling", "program": "dft", "known_error": "In our tests on 44 magnetic insulators of 3d metals, HSE06 missed the measured gap, mostly an edge of absorption, by 0.7 eV on average, and was usually too wide."}, "notes": ["Excitations within a partly filled d shell can absorb light far below this gap.", "The remaining notes are on the crystal's structure and ground state.", "r²SCAN+U can choose the wrong magnetic order, or give one to a crystal that really has none."], "structure": {"cell": {"a": 5.28, "b": 4.678, "c": 5.623}, "sites": [["Ni", "2a", 0, 0, 0], ["Fe", "2b", 0.5, 0, 0.3046], ["F", "4c", 0.1608, 0.2384, 0.2615], ["F", "4c", 0.3244, 0.7233, 0.5277]], "relaxed_in": "r²SCAN+U (U = 2.4 eV on Ni and 2.5 eV on Fe)", "starting_structure": "a calculated one from the Alexandria database"}, "values": {"band_gap_eV": 3.72, "gap_type": "direct", "valence_top_at": "Γ", "conduction_bottom_at": "Γ", "least_direct_gap_eV": 3.72, "sizes_of_the_largest_moments_within_atomic_spheres_μB": {"Fe": 3.47, "Ni": 1.76}}, "ground_state": {"method": "r²SCAN+U", "program": "dft", "energy_above_hull_meV_per_atom": 19, "band_gap_eV": 2.93, "magnetic_order": "antiferromagnetic"}, "notes_on_the_results": {"notes": ["The remaining notes are on the crystal's structure and ground state.", "Another structure of this formula, one built by analogy with a form of NaMnF₄, in space group P2_1/c, lies 18 meV per atom below the crystal."]}, "run_times": {"this_property": ["HSE06 single point with band energies (12 atoms, 54 k-points, bands at 9 k-points, spin-polarised): 26 s on 16 vCPUs (AMD EPYC)."]}}